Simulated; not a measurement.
{"formula": "HfZr2FeCu2Al3", "space_group": "Amm2", "property": "relaxed structure and formation energy", "method": {"name": "r²SCAN", "program": "dft", "known_error": "On magnetic metals in our tests, it missed measured formation enthalpies by 0.08 eV per atom and volumes by 2% on average. Its competing phases and elements may have used any of our builds. Put on one zero, their energies agreed within 0.13 meV per atom in nine of ten, but about one magnetic run in fifty ended in another state."}, "notes": ["A learned potential took the relaxation's first steps, and DFT finished it. No distortion of lower symmetry was looked for, except any that an order of spins or orbitals brings, so the crystal may be unstable against one.", "The values with spin–orbit coupling rest on a further run, with no atom moved and the spins started along c. All the others leave it out.", "The hull is built from a list of measured and predicted phases of these elements, in the same method. Most of those were relaxed by a learned potential and then loosely by DFT, which in a few left the potential's cell as it was.", "In our tests the cohesive energies of 22 transition metals missed by 0.4 eV per atom on average, and a compound carries its elements' errors in proportion.", "The states at the Fermi level are averaged over about 0.1 eV.", "A label such as Al1 counts that element's sites, in the structure's order.", "Our list of phases has no other structure of this formula, so none was compared.", "r²SCAN puts the magnetic metals Cr, Fe and Co too low in energy beside many of their compounds, so one that has been made can seem unstable, most of all where that element is among its competing phases. In our tests, the formation energies of CoSb, Co₂P, Zr₂Co, HfCo₂, FeGe, FeSi and Cr₃Si lay about 0.1 to 0.2 eV per atom above measured ones, but those of Pt's alloys with Cr or Fe (CrPt₃, FePt, FePt₃ and Fe₃Pt) lay about as far below.", "A non-collinear magnetic order, of which none was calculated, may be lower.", "r²SCAN can give a metal moments that are too large, or that the real one lacks, and can choose the wrong order."], "values": {"formation_energy_eV_per_atom": -0.4, "energy_above_hull_meV_per_atom": 64, "cohesive_energy_eV_per_atom": 4.95, "band_gap_eV": 0.0, "states_at_fermi_level_per_eV_per_atom": 0.74, "unenhanced_sommerfeld_coefficient_mJ_per_K2_per_mol_of_atoms": 1.74, "density_g_per_cm3": 7.07, "volume_Å3_per_atom": 16.31, "magnetic_order": "antiferromagnetic", "kind_of_order_is_decided_in_this_method": true, "net_moment_μB_per_formula_unit": 0.0, "formation_energy_with_spin_orbit_eV_per_atom": -0.401, "band_gap_with_spin_orbit_eV": 0.0, "states_at_fermi_level_with_spin_orbit_per_eV_per_atom": 0.74, "dimensions_of_bonding": 3, "is_polar": true, "nearest_neighbours_Å": {"Cu–Al": 2.49, "Fe–Al": 2.56, "Hf–Fe": 2.61, "Zr–Fe": 2.67}, "neighbours": {"Hf": "1 Fe at 2.61 Å, 4 Cu at 2.80 Å, 6 Al (2 at 3.05 and 4 at 3.08 Å) and 4 Zr (2 at 3.36 and 2 at 3.38 Å)", "Zr": "1 Fe at 2.67 Å, 4 Cu at 2.83 Å, 6 Al (2 at 3.02, 2 at 3.07 and 2 at 3.09 Å), 2 Hf at 3.36 and 3.38 Å and 2 Zr at 3.39 Å", "Fe": "6 Al (4 at 2.56 and 2 at 2.59 Å), 1 Hf at 2.61 Å and 2 Zr at 2.67 Å", "Cu": "3 Al (1 at 2.49 and 2 at 2.50 Å), 2 Hf at 2.80 Å and 4 Zr at 2.83 Å", "Al1": "2 Cu at 2.49 Å, 2 Fe at 2.59 Å, 2 Al at 2.71 Å, 2 Hf at 3.05 Å and 4 Zr at 3.07 Å", "Al2": "2 Cu at 2.50 Å, 2 Fe at 2.56 Å, 2 Al at 2.70 and 2.71 Å, 4 Zr (2 at 3.02 and 2 at 3.09 Å) and 2 Hf at 3.08 Å"}, "shortest_distances_of_other_pairs_Å": {"Cu–Cu": 3.65}, "lowest_mixture_of_other_formulas": [{"formula": "ZrCuAl", "space_group": "P-62m", "share_of_atoms": 0.333, "formation_energy_eV_per_atom": -0.475, "structure_is_from": "Alexandria"}, {"formula": "Zr2CuAl3", "space_group": "R-3m", "share_of_atoms": 0.333, "formation_energy_eV_per_atom": -0.569, "structure_is_by_analogy": true}, {"formula": "HfFe2", "space_group": "Fd-3m", "share_of_atoms": 0.167, "formation_energy_eV_per_atom": -0.256, "structure_is_from": "the Materials Project"}, {"formula": "HfCuAl", "space_group": "P-62m", "share_of_atoms": 0.167, "formation_energy_eV_per_atom": -0.441, "structure_is_from": "Alexandria"}], "energy_above_that_mixture_meV_per_atom": 64}, "structure": {"cell": {"a": 4.079, "b": 11.1, "c": 6.485}, "sites": [["Hf", "2a", 0, 0, 0], ["Zr", "4d", 0, 0.2054, 0.3839], ["Fe", "2a", 0, 0, 0.5971], ["Cu", "4e", 0.5, 0.1644, 0.0894], ["Al", "2b", 0.5, 0, 0.3497], ["Al", "4e", 0.5, 0.1216, 0.7113]], "relaxed_in": "r²SCAN", "before_relaxation": {"source": "a calculated one from the Open Quantum Materials Database", "space_group": "Amm2", "cell": {"a": 4.082, "b": 11.119, "c": 6.497}, "sites": [["Hf", "2a", 0, 0, 0], ["Zr", "4d", 0, 0.2034, 0.3914], ["Fe", "2a", 0, 0, 0.6013], ["Cu", "4e", 0.5, 0.1643, 0.0942], ["Al", "2b", 0.5, 0, 0.3569], ["Al", "4e", 0.5, 0.1203, 0.715]]}}, "notes_on_the_results": {"notes": ["The formation energy is relative to hcp Hf, ω-Zr (lower in r²SCAN than its usual form), ferromagnetic bcc Fe, fcc Cu and fcc Al."]}, "run_times": {"relaxation_and_ground_state": ["The learned potential PET-OMat, first guess at the structure, which DFT may not use (9 atoms): 13 s on 4 vCPUs (AMD EPYC).", "r²SCAN single point, 7 runs (9 atoms): from 15 s (288 k-points, light settings) to 35 s (300 k-points, spin-polarised, light settings) on 4 vCPUs (AMD EPYC), summing to 2.9 min.", "r²SCAN single point, 13 runs (spin-polarised): from 13 s (9 atoms, 432 k-points, light settings) to 74 s (36 atoms, 108 k-points, light settings) on 16 vCPUs (AMD EPYC), summing to 7.0 min.", "r²SCAN relaxation, 4 runs (spin-polarised): from 24 s (9 atoms, 252 k-points, 6 steps) to 53 s (18 atoms, 144 k-points, 7 steps) on 16 vCPUs (AMD EPYC), summing to 2.5 min.", "r²SCAN single point with band energies (18 atoms, 360 k-points, bands at 139 k-points, spin-polarised): 1.9 min on 16 vCPUs (AMD EPYC).", "r²SCAN single point with density of states (18 atoms, 75 k-points, 600-point k-mesh for the density of states, spin-polarised): 41 s on 16 vCPUs (AMD EPYC).", "r²SCAN+SOC single point with density of states (18 atoms, 75 k-points, 600-point k-mesh for the density of states): 1.7 min on 16 vCPUs (AMD EPYC).", "Together these used 3.9 vCPU-hours."]}}